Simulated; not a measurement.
{"formula": "Zr2BiSb", "space_group": "P6_3/mmc", "property": "optical response and colour of a metal", "method": {"name": "r²SCAN+rVV10", "program": "dft", "known_error": "In our tests on 21 metals, its reflectance near 633 nm missed the measured one by 4 percentage points in the median, but by 19 to 28 in copper, TiN and AuAl₂, and in an earlier test by 38 in VN."}, "notes": ["The spectrum is that of independent particles, without local fields or spin–orbit coupling. The free electrons' damping isn't calculated, but taken as 0.1 eV. The transitions between bands are smeared by 0.1 eV, and their lifetimes, which would smooth peaks and dips, are left out.", "A reflectance is a flat surface's at normal incidence, and the colour is that of its mirror reflection in daylight. They and ε are means over polarisations. The film is free-standing and has that mean ε, and the sunlight is AM1.5G. The sphere is far smaller than the wavelength, and a value for a range is a mean over photon energy.", "The lowest plasmon is taken as the first energy at which ε₁ rises through zero with an ε₂ under 2, or under 5 if that zero is sharp. The strongest peak of energy loss can lie far higher. Over 8 eV ε₁ often grazes zero, so the plasmon can be many eV wide, and another zero could have counted. Its energy hasn't been tested against measurement."], "structure": {"cell": {"a": 4.147, "c": 13.692}, "sites": [["Zr", "4f", "1/3", "2/3", 0.6137], ["Bi", "2c", "1/3", "2/3", 0.25], ["Sb", "2a", 0, 0, 0]], "relaxed_in": "r²SCAN+rVV10", "starting_structure": "a calculated one from the Alexandria database"}, "values": {"unscreened_plasma_energy_of_free_electrons_eV": 2.34, "least_unscreened_plasma_energy_over_polarisations_eV": 1.92, "polarisation_of_plasmon_and_onset": "across c", "lowest_plasmon_eV": 16.69, "interband_onset_eV": null, "reflectance_percent": {"450 nm": 47, "550 nm": 45, "633 nm": 47, "650 nm": 48}, "permittivity_at_633_nm": {"ε1": 2.7, "ε2": 15}, "interband_ε2": {"0.5 eV": 45, "0.75 eV": 37, "1 eV": 31, "1.25 eV": 25, "1.5 eV": 25, "2 eV": 15, "3 eV": 16, "5 eV": 9.0}, "colour_CIELAB": {"L*": 73, "a*": 2, "b*": -2, "C*": 3}, "sunlight_absorbed_by_an_opaque_piece_percent": 48, "daylight_through_a_10_nm_film_percent": 30, "width_of_hyperbolic_range_eV": 0.0, "absorption_of_a_small_sphere_in_water_um2_per_um3": {"400 to 700 nm": 13, "700 to 1350 nm": 5.5}, "mean_interband_ε2_from_800_to_2500_nm": 32}, "ground_state": {"method": "r²SCAN+rVV10", "program": "dft", "energy_above_hull_meV_per_atom": 39, "magnetic_order": "none"}, "notes_on_the_results": {"notes": ["The free electrons' plasma energy is 2.34 eV (2.5 across c and 1.9 along c). The plasmon is given for light polarised across c, where the crystal conducts best. That polarisation's ε₁ first rises through zero at 0.54 eV, but with an ε₂ of 47 that is too damped to count as a plasmon. The lowest zero that is sharp, or has little loss, is the plasmon at 16.69 eV.", "Up to 8 eV, the mean ε₂ of the transitions between bands has a local peak of 6.2 at 7.4 eV. For light polarised across c, the ε₂ of the transitions between bands is already over 1 at 0.3 eV, the lowest energy that is looked at, so no onset is given. A clear window, in which it stays under 1 just above the plasmon, is looked for only where the plasmon lies under 5 eV.", "At 633 nm, by axis, ε is 6.3 + 14i across c and −4.4 + 19i along c. Depending on the polarisation, it reflects 42% across c and 58% along c, a contrast of 16 points.", "The absorption of a small sphere of it in water has no strong, clear peak between 0.5 and 5 eV, but rises to 56 μm² per μm³ by 5 eV. The sphere's plasmon needs ε₁ near −3.5 and a small ε₂.", "From 1.52 eV to 2.35 eV, ε₁ is negative for one polarisation and positive for another, and that is the widest of several such stretches. But to count as hyperbolic it has to be larger in size than ε₂ in both, and no such range is 0.05 eV wide. Within that stretch it comes nearest at 1.92 eV, where ε is 6.0 + 14i across c and −4.8 + 20i along c."]}, "run_times": {"this_property": ["r²SCAN+rVV10 single point with independent-particle optics (8 atoms, 484 k-points, 133 bands, k·p interpolation between the k-points): 82 s on 4 vCPUs (AMD EPYC)."]}}